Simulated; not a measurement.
{"formula": "Y2RhAuAl4", "space_group": "Amm2", "property": "relaxed structure and formation energy", "method": {"name": "r²SCAN", "program": "our DFT code", "known_error": "On alloys and other crystals with few anions or none in our tests, it missed measured formation enthalpies by 0.05 eV per atom and volumes by 1.5% on average. Its competing phases and elements may have used any of our builds. Put on one zero, their energies agreed within 0.13 meV per atom in nine of ten, but about one magnetic run in fifty ended in another state."}, "notes": ["A learned potential took the relaxation's first steps, and DFT finished it. No distortion of lower symmetry was looked for, except any that an order of spins or orbitals brings, so the crystal may be unstable against one.", "The values with spin–orbit coupling rest on a further run, with no atom moved. All the others leave it out. In our tests on six compounds, our DFT code and VASP differed by 0.01 eV per atom on average in the coupling's effect on the formation energy.", "The hull is built from a list of measured and predicted phases of these elements, in the same method. Most of those were relaxed by a learned potential and then loosely by DFT, which in a few left the potential's cell as it was.", "In our tests the cohesive energies of 22 transition metals missed by 0.4 eV per atom on average, and a compound carries its elements' errors in proportion.", "The states at the Fermi level are averaged over about 0.1 eV.", "A label such as Y1 counts that element's sites, in the structure's order.", "The formation energy is relative to hcp Y (ferromagnetic in r²SCAN, unlike the real metal; the moments lower that metal by about 40 meV per Y atom), fcc Rh, fcc Au and fcc Al.", "Our list of phases has no other structure of this formula, so none was compared."], "structure": {"cell": {"a": 6.978, "b": 4.252, "c": 10.341}, "sites": [["Y", "2a", 0, 0, 0], ["Y", "2b", 0.5, 0, 0.1382], ["Rh", "2a", 0, 0, 0.2781], ["Au", "2b", 0.5, 0, 0.8547], ["Al", "4c", 0.1894, 0, 0.7138], ["Al", "4c", 0.2977, 0, 0.4202]], "relaxed_in": "r²SCAN", "before_relaxation": {"source": "a calculated one from the Open Quantum Materials Database", "space_group": "Amm2", "cell": {"a": 7.013, "b": 4.271, "c": 10.345}, "sites": [["Y", "2a", 0, 0, 0], ["Y", "2b", 0.5, 0, 0.1408], ["Rh", "2a", 0, 0, 0.2806], ["Au", "2b", 0.5, 0, 0.856], ["Al", "4c", 0.1899, 0, 0.7117], ["Al", "4c", 0.2976, 0, 0.4265]]}}, "values": {"formation_energy_eV_per_atom": -0.821, "energy_above_hull_meV_per_atom": 48, "cohesive_energy_eV_per_atom": 4.76, "band_gap_eV": 0.0, "states_at_fermi_level_per_eV_per_atom": 0.38, "unenhanced_sommerfeld_coefficient_mJ_per_K2_per_mol_of_atoms": 0.9, "density_g_per_cm3": 6.34, "volume_Å3_per_atom": 19.17, "magnetic_order": "none", "formation_energy_with_spin_orbit_eV_per_atom": -0.835, "band_gap_with_spin_orbit_eV": 0.0, "states_at_fermi_level_with_spin_orbit_per_eV_per_atom": 0.38, "dimensions_of_bonding": 3, "is_polar": true, "nearest_neighbours_Å": {"Rh–Al": 2.54, "Au–Al": 2.61, "Y–Rh": 2.88, "Y–Au": 2.93}, "neighbours": {"Y1": "3 Rh (1 at 2.88 and 2 at 3.13 Å), 10 Al (4 at 3.08, 2 at 3.24 and 4 at 3.34 Å) and 2 Y at 3.77 Å", "Y2": "3 Au (1 at 2.93 and 2 at 3.09 Å), 10 Al (4 at 3.13, 2 at 3.24 and 4 at 3.40 Å), 2 Y at 3.77 Å and 2 Rh at 3.78 Å", "Rh": "6 Al (2 at 2.54 and 4 at 2.59 Å) and 3 Y (1 at 2.88 and 2 at 3.13 Å)", "Au": "6 Al (2 at 2.61 and 4 at 2.64 Å) and 3 Y (1 at 2.93 and 2 at 3.09 Å)", "Al1": "2 Rh at 2.59 Å, 1 Au at 2.61 Å, 4 Al (1 at 2.64, 2 at 3.11 and 1 at 3.13 Å) and 5 Y (2 at 3.13, 1 at 3.24 and 2 at 3.34 Å)", "Al2": "1 Rh at 2.54 Å, 2 Au at 2.64 Å, 4 Al (1 at 2.82, 2 at 3.11 and 1 at 3.13 Å) and 5 Y (2 at 3.08, 1 at 3.24 and 2 at 3.40 Å)"}, "lowest_mixture_of_other_formulas": [{"formula": "Y2Rh3Al9", "space_group": "Cmcm", "share_of_atoms": 0.438, "formation_energy_eV_per_atom": -0.894, "structure_is_from": "the Materials Project"}, {"formula": "YAuAl", "space_group": "Pnma", "share_of_atoms": 0.375, "formation_energy_eV_per_atom": -0.885, "structure_is_from": "the Materials Project"}, {"formula": "Y2RhAl3", "space_group": "P6_3/mmc", "share_of_atoms": 0.188, "formation_energy_eV_per_atom": -0.781, "structure_is_from": "Alexandria"}], "energy_above_that_mixture_meV_per_atom": 48}, "notes_on_the_results": {"notes": ["No lower state came from starting with parallel or opposed spins."]}, "run_times": {"relaxation_and_ground_state": ["The learned potential PET-MAD, first guess at the structure, which DFT may not use (8 atoms): 15 s on 4 vCPUs (AMD EPYC).", "Our DFT code, r²SCAN single point, 8 runs (8 atoms): from 9 s (300 k-points, light settings) to 23 s (240 k-points, spin-polarised, light settings) on 4 vCPUs (AMD EPYC), summing to 2.2 min.", "Our DFT code, r²SCAN single point, 4 runs (16 atoms, spin-polarised, light settings): from 14 s (120 k-points) to 21 s (150 k-points) on 16 vCPUs (AMD EPYC), summing to 69 s.", "Our DFT code, r²SCAN relaxation, 2 runs (8 atoms): 11 s (240 k-points, 6 steps) and 13 s (576 k-points, 5 steps) on 16 vCPUs (AMD EPYC).", "Our DFT code, r²SCAN single point with band energies (8 atoms, 288 k-points, bands at 244 k-points): 11 s on 16 vCPUs (AMD EPYC).", "Our DFT code, r²SCAN single point with density of states (8 atoms, 144 k-points, 1,152-point k-mesh for the density of states): 9 s on 16 vCPUs (AMD EPYC).", "Our DFT code, r²SCAN+SOC single point with density of states (8 atoms, 144 k-points, 1,152-point k-mesh for the density of states): 22 s on 16 vCPUs (AMD EPYC).", "Together these used 46 vCPU-minutes."]}}